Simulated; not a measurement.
{"formula": "MgCd4Se5", "space_group": "I-4", "property": "large polarons", "method": {"name": "r²SCAN+rVV10, by Fröhlich's model and Feynman's solution of it, from the band masses, the Born charges and the vibrations at Γ, with the response to a field in r²SCAN", "program": "dft", "known_error": "In our tests on six simple semiconductors and halides, the electrons' coupling lay within 20% of the value that follows from measurements in five (listed by Devreese, arXiv:cond-mat/0004497) and was half of it in CuCl (whose measured phonon we took from memory), and holes, edges of d or f bands and compounds of Pb, Bi or Po weren't tested."}, "notes": ["Spin–orbit coupling is left out. Where an edge is made of the levels of Se, other than s levels, it can change that carrier's mass severalfold, and the other values change with the mass.", "Masses are in electron masses, at the polar phonons' energy from each band edge, and α is the Fröhlich coupling. The model leaves out short-range forces, which can trap a carrier whatever its α.", "The remaining notes are on the crystal's structure and ground state.", "The gap in r²SCAN+rVV10 is typically 20 to 30% too narrow, by our tests."], "caution": "Some of these results are doubtful; see the notes after them.", "structure": {"cell": {"a": 9.589, "c": 6.065}, "sites": [["Mg", "2a", 0, 0, 0], ["Cd", "8g", 0.1003, 0.2984, 0.5008], ["Se", "2c", 0, 0.5, 0.25], ["Se", "8g", 0.0973, 0.8044, 0.757]], "relaxed_in": "r²SCAN+rVV10", "starting_structure": "a calculated one, made by putting other elements into a structure from the Materials Project or the Crystallography Open Database and relaxing it with the learned potential PET-OMat"}, "values": {"electron_frohlich_coupling": 0.485, "electron_polaron_binding_meV": 13, "electron_polaron_mass_m_e": 0.14, "hole_frohlich_coupling": 1.2, "hole_polaron_binding_meV": 32, "hole_polaron_mass_m_e": 1.1, "mean_longitudinal_polar_phonon_meV": 27}, "ground_state": {"method": "r²SCAN+rVV10", "program": "dft", "energy_above_hull_meV_per_atom": 6, "magnetic_order": "none"}, "notes_on_the_results": {"notes": ["ε∞ is 5.87 and ε₀ is 9.01, and 1/ε∞ − 1/ε₀, as a mean over directions, is 0.0593. The longitudinal polar modes that screen most lie between 23 and 37 meV.", "Electrons, at Γ: the conductivity mass is 0.13, and α uses ⟨√m⟩² = 0.13. Summed over the polar modes, α is 0.49, and with a mean phonon of 27 meV the length √(ħ/2mω) is 33.4 Å. The polaron is bound by 13.0 meV, and its mass is 0.14.", "Holes, at Γ: the conductivity mass is 0.87, and α uses ⟨√m⟩² = 0.79, over 3 bands. Summed over the polar modes, α is 1.20, and with a mean phonon of 27 meV the length √(ħ/2mω) is 13.5 Å. The polaron is bound by 32.5 meV, and its mass is 1.1. By direction and band, the masses run from about 0.13 to 3.5 or more, so one mass stands for them only roughly.", "With so narrow a calculated gap, ε∞ and a light band's mass can be far off, and the polarons' values with them."]}, "run_times": {"this_property": ["r²SCAN+rVV10 finite-difference Γ-point phonons with their ground state (10 atoms, 96 k-points): 2.1 min on 16 vCPUs (AMD EPYC).", "r²SCAN DFPT permittivity and Born charges with their ground state (10 atoms, 96 k-points, 8×8×8 k-mesh for the density and further k-points of its own for the field's response): 1.8 min on 16 vCPUs (AMD EPYC).", "r²SCAN+rVV10 single point with band energies (10 atoms, 32 k-points, bands at 49 k-points): 26 s on 4 vCPUs (AMD EPYC).", "Together these used 63 vCPU-minutes."]}}